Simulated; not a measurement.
{"formula": "Ba2Ag4In3Sn", "space_group": "P-4m2", "property": "plasma frequency and Fermi velocity", "method": {"name": "r²SCAN", "program": "The DFT code and BoltzTraP2 26.3.1", "known_error": "In our tests on 28 metals, its plasma frequencies missed the measured ones by 13% in the median and were mostly too high, most of all in the magnets Fe and FeSn, at 1.7 and 2.6 times the measured."}, "notes": ["BoltzTraP2 interpolated the bands from 495 irreducible k-points. The sums over the Fermi surface are at 300 K, without spin–orbit coupling. The plasma frequency is Drude's, unscreened. All electrons are taken to have one mean free path λ, which isn't calculated. Correlations that make electrons heavier are left out."], "values": {"plasma_frequency_eV": 4.04, "rms_fermi_velocity_1e5_m_per_s": 5.57, "resistivity_times_mean_free_path_1e-16_ohm_m2": 18.2, "lowest_plasma_frequency_eV": 1.7, "highest_plasma_frequency_eV": 4.8, "resistivity_times_mean_free_path_along_best_axis_1e-16_ohm_m2": 13.0, "resistivity_times_mean_free_path_along_worst_axis_1e-16_ohm_m2": 87.7}, "structure": {"cell": {"a": 4.862, "c": 11.427}, "sites": [["Ba", "2g", 0, 0.5, 0.2479], ["Ag", "1a", 0, 0, 0], ["Ag", "1b", 0.5, 0.5, 0], ["Ag", "2g", 0, 0.5, 0.6341], ["In", "1c", 0.5, 0.5, 0.5], ["In", "2g", 0, 0.5, 0.8804], ["Sn", "1d", 0, 0, 0.5]], "relaxed_in": "r²SCAN", "starting_structure": "a calculated one from the Alexandria database"}, "ground_state": {"method": "r²SCAN", "program": "dft", "energy_above_hull_meV_per_atom": 48, "magnetic_order": "none"}, "notes_on_the_results": {"notes": ["The plasma frequency is 4.80 eV in the ab plane and 1.70 along c, with a root mean square of 4.04. On their own k-mesh, these sums have 0.54 states per eV and atom at the Fermi level.", "The resistivity times λ is 13.0 × 10⁻¹⁶ Ω m² in the ab plane and 87.7 along c, with a harmonic mean of 18.2."]}, "run_times": {"this_property": ["r²SCAN single point with band energies (10 atoms, 192 k-points, bands at 40 k-points): 24 s on 4 vCPUs (AMD EPYC).", "r²SCAN single point with band energies, 6 runs (10 atoms, 192 k-points): from 13 s (bands at 90 k-points) to 53 s (bands at 320 k-points) on 16 vCPUs (AMD EPYC), summing to 3.4 min.", "BoltzTraP2, band interpolation and Boltzmann transport, 4 runs (10 atoms, 7 bands): from 3 s (40 irreducible k-points) to 6 s (495 irreducible k-points) on 4 vCPUs (AMD EPYC), summing to 18 s.", "Together these used 58 vCPU-minutes."]}}